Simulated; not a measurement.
{"formula": "Hf3Ti3CoTe2", "space_group": "P-62m", "property": "optical response and colour of a metal", "method": {"name": "r²SCAN", "program": "dft", "known_error": "In our tests on 21 metals, its reflectance near 633 nm missed the measured one by 4 percentage points in the median, but by 19 to 28 in copper, TiN and AuAl₂, and in an earlier test by 38 in VN."}, "notes": ["The spectrum is that of independent particles, without local fields or spin–orbit coupling. The free electrons' damping isn't calculated, but taken as 0.1 eV. The transitions between bands are smeared by 0.1 eV, and their lifetimes, which would smooth peaks and dips, are left out.", "A reflectance is a flat surface's at normal incidence, and the colour is that of its mirror reflection in daylight. They and ε are means over polarisations. The film is free-standing and has that mean ε, and the sunlight is AM1.5G. The sphere is far smaller than the wavelength, and a value for a range is a mean over photon energy. The dip is the lowest clear local minimum from 390 to 750 nm, and its place is only rough.", "The lowest plasmon is taken as the first energy at which ε₁ rises through zero with an ε₂ under 2, or under 5 if that zero is sharp. The strongest peak of energy loss can lie far higher. Over 8 eV ε₁ often grazes zero, so the plasmon can be many eV wide, and another zero could have counted. Its energy hasn't been tested against measurement."], "caution": "Some of these results are doubtful; see the notes after them.", "values": {"unscreened_plasma_energy_of_free_electrons_eV": 3.04, "least_unscreened_plasma_energy_over_polarisations_eV": 1.36, "polarisation_of_plasmon_and_onset": "along c", "lowest_plasmon_eV": 18.72, "interband_onset_eV": null, "reflectance_percent": {"450 nm": 45, "550 nm": 51, "633 nm": 57, "650 nm": 58}, "permittivity_at_633_nm": {"ε1": -2.6, "ε2": 21}, "dip_in_reflectance": {"wavelength_nm": 460, "reflectance_percent": 45}, "interband_ε2": {"0.5 eV": 31, "0.75 eV": 41, "1 eV": 35, "1.25 eV": 40, "1.5 eV": 32, "2 eV": 20, "3 eV": 16, "5 eV": 8.1}, "plasmonic_quality_−ε1/ε2_at_633_nm": 0.13, "colour_CIELAB": {"L*": 77, "a*": 1, "b*": 6, "C*": 6}, "sunlight_absorbed_by_an_opaque_piece_percent": 43, "daylight_through_a_10_nm_film_percent": 25, "width_of_hyperbolic_range_eV": 0.07, "absorption_of_a_small_sphere_in_water_um2_per_um3": {"400 to 700 nm": 14, "700 to 1350 nm": 4.0}, "mean_interband_ε2_from_800_to_2500_nm": 37}, "structure": {"cell": {"a": 7.529, "c": 3.483}, "sites": [["Hf", "3f", 0.2408, 0, 0], ["Ti", "3g", 0.5973, 0, 0.5], ["Co", "1b", 0, 0, 0.5], ["Te", "2c", "1/3", "2/3", 0]], "relaxed_in": "r²SCAN", "starting_structure": "a calculated one from the Open Quantum Materials Database"}, "ground_state": {"method": "r²SCAN", "program": "dft", "energy_above_hull_meV_per_atom": 55, "magnetic_order": "none"}, "notes_on_the_results": {"notes": ["The free electrons' plasma energy is 3.04 eV (1.4 across c and 4.9 along c). The plasmon is given for light polarised along c, where the crystal conducts best. That polarisation's ε₁ first rises through zero at 0.93 eV, but with an ε₂ of 27 that is too damped to count as a plasmon. The lowest zero that is sharp, or has little loss, is the plasmon at 18.72 eV.", "Up to 8 eV, the mean ε₂ of the transitions between bands has a local peak of 40 at 1.2 eV. For light polarised along c, the ε₂ of the transitions between bands is already over 1 at 0.3 eV, the lowest energy that is looked at, so no onset is given. A clear window, in which it stays under 1 just above the plasmon, is looked for only where the plasmon lies under 5 eV.", "At 633 nm, depending on the polarisation, it reflects 56% across c and 60% along c, a contrast of 4 points.", "The absorption of a small sphere of it in water has no strong, clear peak between 0.5 and 5 eV, but rises to 57 μm² per μm³ by 5 eV. The sphere's plasmon needs ε₁ near −3.5 and a small ε₂.", "From 0.49 eV to 0.56 eV the crystal is hyperbolic: ε₁ is negative for one polarisation and positive for another, and in both larger in size than ε₂. The loss matters least at 0.55 eV, where ε is 41 + 37i across c and −40 + 36i along c. Its lower end is set by the positive ε₁, and just beyond it ε is 38 + 38i across c. Its upper end is set by the negative ε₁, and just beyond it ε is −35 + 35i along c.", "Its free electrons move almost only along one direction. Such a metal often opens a gap by a Peierls distortion, which needs a larger cell or less symmetry than the relaxation allows."]}, "run_times": {"this_property": ["r²SCAN single point with independent-particle optics (9 atoms, 468 k-points, 168 bands, k·p interpolation between the k-points): 3.6 min on 4 vCPUs (Intel Xeon)."]}}